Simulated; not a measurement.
{"formula": "TiCr5", "space_group": "Cmmm", "property": "electric field gradients and quadrupole couplings", "method": {"name": "r²SCAN", "program": "dft", "known_error": "In our tests on 74 crystals, none a known magnet or with a U, 83 quadrupole couplings lay typically 10% from the measured ones, but small ones can be far off, and in four salts with nearly degenerate d orbitals Fe's Mössbauer splittings were mostly 1.6 to 3 times too large."}, "notes": ["The gradients are for atoms at rest. Vzz is the tensor's principal value of largest size. A coupling is the size of eQVzz/h, for the isotope's tabulated quadrupole moment Q (Stone, IAEA, INDC(NDS)-0833, 2021). A site's number counts its element's sites in the structure's order.", "The gradients are those of the magnetic state, whose order, uneven filling of the orbitals or slight distortion can give a site a gradient or an asymmetry that the structure's symmetry forbids. Where it makes a site's atoms differ, the largest is given. An NQR line leaves out the hyperfine field of that order, which would split it.", "The remaining notes are on the crystal's structure and ground state.", "r²SCAN puts the magnetic metals Cr, Fe and Co too low in energy beside many of their compounds, so one that has been made can seem unstable, most of all where that element is among its competing phases.", "r²SCAN can give a metal moments that are too large, or that the real one lacks, and can choose the wrong order.", "r²SCAN's large moments on Cr made several metals' volumes over 5% too large in our tests."], "caution": "Some of these results are doubtful; see the notes after them.", "structure": {"cell": {"a": 4.267, "b": 12.791, "c": 2.992}, "sites": [["Ti", "2a", 0, 0, 0], ["Cr", "2c", 0.5, 0, 0.5], ["Cr", "4i", 0, 0.334, 0], ["Cr", "4j", 0, 0.1714, 0.5]], "relaxed_in": "r²SCAN", "starting_structure": "a calculated one from the Alexandria database"}, "values": {"sites": {"Ti": {"Vzz_1e21_V_per_m2": -1.37, "asymmetry": 0.09, "Vzz_axis": "along c", "isotope": "49Ti", "quadrupole_coupling_size_MHz": 8.16, "highest_NQR_line_MHz": 1.75}, "Cr1": {"Vzz_1e21_V_per_m2": 1.66, "asymmetry": 0.53, "isotope": "53Cr", "quadrupole_coupling_size_MHz": 6.0, "highest_NQR_line_MHz": 3.14}, "Cr2": {"Vzz_1e21_V_per_m2": 0.77, "asymmetry": 0.44, "isotope": "53Cr", "quadrupole_coupling_size_MHz": 2.8, "highest_NQR_line_MHz": 1.45}, "Cr3": {"Vzz_1e21_V_per_m2": -0.66, "asymmetry": 0.99, "isotope": "53Cr", "quadrupole_coupling_size_MHz": 2.38, "highest_NQR_line_MHz": 1.37}}}, "ground_state": {"method": "r²SCAN", "program": "dft", "energy_above_hull_meV_per_atom": 67, "magnetic_order": "ferrimagnetic"}, "notes_on_the_results": {"notes": ["At Cr1, Cr2 and Cr3, a coarser mesh of k-points may change the gradient by up to a quarter, or by 0.04 × 10²¹ V/m² where it is small.", "Where the asymmetry is near 1, Vzz's sign and axis say little."]}, "run_times": {"this_property": ["r²SCAN single point with electric field gradients, 2 runs (6 atoms, spin-polarised): 38 s (2,304 k-points) and 42 s (4,800 k-points) on 16 vCPUs (AMD EPYC)."]}}